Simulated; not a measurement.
{"formula": "GaAlTe3", "space_group": "Cc", "property": "point defect", "of": {"defect": "Al vacancy"}, "method": {"name": "HSE06 supercell at one k-point, with the atoms held where r²SCAN+rVV10 left them after a search in PBEsol, and corrected for its size", "program": "VASP 6.6.1, with our DFT code for the band gap and the permittivities, and pydefect 0.10.1 for the correction"}, "notes": ["Charges from +1 to −3 were calculated, in a supercell of 50 atoms whose images lie 11.7 Å apart. There, at one mean-value k-point, away from Γ, VASP relaxed 36 defect structures with PBEsol, and then, with r²SCAN+rVV10, the best at each charge that the defect held. A relaxation stops, often at its first step in the second functional, once it is predicted to gain under 4 meV more in the first or 8 meV in the second, and that gain is counted. One that runs out of steps may have up to 50 meV left. The size correction (after Kumagai and Oba) uses a static permittivity of 10.7 to 13.4 by axis.", "The remaining notes are on the crystal's structure and ground state.", "Without spin–orbit coupling, a narrow gap in r²SCAN+rVV10 of a compound of Sb, Te, Hg or Tl can be too wide as well as too narrow.", "With spin–orbit coupling a gap in r²SCAN+rVV10 is usually too narrow, so it needn't be nearer the real one than the gap without."], "caution": "Some of these results are doubtful; see the notes after them.", "values": {"host_band_gap_eV": 1.4, "stable_charges": [0, -1, -2, -3], "transition_levels": [{"charges": "0/-1", "above_valence_band_eV": null, "below_conduction_band_eV": null}, {"charges": "-1/-2", "above_valence_band_eV": 1.2, "below_conduction_band_eV": 0.2}, {"charges": "-2/-3", "above_valence_band_eV": 1.29, "below_conduction_band_eV": 0.11}]}, "structure": {"cell": {"a": 7.243, "b": 12.686, "c": 7.218, "beta": 108.55}, "sites": [["Ga", "4a", 0, 0.2505, 0], ["Al", "4a", 0.0284, 0.0866, 0.5042], ["Te", "4a", 0.3623, 0.4225, 0.6183], ["Te", "4a", 0.3894, 0.2375, 0.1119], ["Te", "4a", 0.3994, 0.083, 0.6456]], "relaxed_in": "r²SCAN+rVV10", "starting_structure": "a calculated one, made by putting other elements into a structure from the Materials Project or the Crystallography Open Database and relaxing it with the learned potential PET-OMat"}, "ground_state": {"method": "r²SCAN+rVV10", "program": "our DFT code", "energy_above_hull_meV_per_atom": 2, "magnetic_order": "none"}, "notes_on_the_results": {"notes": ["VASP then ran HSE06 on five of the defect's structures and on the perfect cell, with the atoms held. Those are the states that were stable in r²SCAN or might become so, and the hybrid hasn't tested any other charge. The valence-band top is the perfect cell's highest level, moved by r²SCAN's step from its k-point to the true top, and the gap of 1.4 eV is HSE06's by our DFT code. These values leave out spin–orbit coupling, which narrows the ground state's gap by 0.15 eV.", "A carrier is widely spread in the hybrid. In so small a cell its exchange with itself and the size correction then make its level too deep, so that isn't settled. In our tests such acceptors came out 0.15 to 0.35 eV deeper than measured.", "As the Fermi level rises through the gap, the defect's charge goes from 0 to −1, then −2, then −3. (0/−1) isn't settled, and came out 0.29 eV above the valence-band top and 1.11 eV below the conduction-band bottom. (−1/−2) lies 1.20 eV above the valence-band top and 0.20 eV below the conduction-band bottom. (−2/−3) lies 1.29 eV above the valence-band top and 0.11 eV below the conduction-band bottom. No positive state was found to be stable in the gap (though the crossing (+1/0) lies only 0.01 eV inside the valence band).", "Counting from the valence-band top, the study from r²SCAN+rVV10's energies, in the same gap, has (+1/−1) at 0.17 eV; (−1/−2) at 1.01 eV; (−2/−3) at 1.25 eV. Not all of that study's levels are settled.", "At a charge of −3, its 4 nearest Te (at first 2.55 to 2.66 Å away) move about 0.2 Å inwards. At a charge of −2, with one unpaired electron and 86% of the atoms' spin on two Te, its 4 nearest Te (at first 2.55 to 2.66 Å away) move by 0.1 to 0.5 Å inwards. At a charge of −1, its 4 nearest Te (at first 2.55 to 2.66 Å away) move by up to 0.7 Å inwards, and two Te have formed a bond of 2.85 Å. At a charge of 0, with one unpaired electron and 61% of the atoms' spin on two Te, its 4 nearest Te (at first 2.55 to 2.66 Å away) move by up to 0.6 Å inwards, and two Te have formed a bond of 2.85 Å.", "At a charge of 0 a carrier has a wide orbital, which in so small a cell gains up to 0.08 eV too much by exchange with itself, so it may be bound that much less.", "At a charge of −1 or above, the vacancy's holes can bond the anions around it in many ways. So further starting structures brought those anions together, or moved one towards the empty site. The most promising new structures, if any, were also relaxed in r²SCAN+rVV10, and count where it finds them clearly lower. A still lower one isn't ruled out. That near the conduction-band bottom, and at so high a charge, (−1/−2) and (−2/−3) may not lie in the gap at all, given the error of the correction for the cell's size.", "The charge −2 is stable by only 0.05 eV, which is within this method's error, so it may not be stable at all."], "on_the_method": {"known_error": "This sort of defect wasn't checked systematically, but donors' levels deeper than 0.1 eV were 0.3 eV from measured ones on average, and anion vacancies' 0.5 eV."}}, "run_times": {"this_property": ["Our DFT code, r²SCAN single point, 2 runs (10 atoms): 13 s (36 k-points) and 28 s (5×5×5 k-mesh) on 4 vCPUs.", "Our DFT code, r²SCAN single point with band energies (10 atoms, 36 k-points, bands at 79 k-points): 13 s on 16 vCPUs (AMD EPYC).", "Our DFT code, r²SCAN single point with band energies, 3 runs (10 atoms, 36 k-points): from 18 s (bands at 10 k-points) to 29 s (bands at 45 k-points) on 4 vCPUs (AMD EPYC), summing to 69 s.", "Our DFT code, HSE06 single point with band energies (10 atoms, 60 k-points, bands at 4 k-points): 3.8 min on 16 vCPUs (Intel Xeon).", "Our DFT code, r²SCAN single point with band energies (10 atoms, 4×4×4 k-mesh, bands at 4 k-points): 19 s on 4 vCPUs (Intel Xeon).", "Our DFT code, r²SCAN DFPT Γ-point phonons, permittivity and Born charges with their ground state (10 atoms, 80 k-points, 7×7×7 k-mesh for the density and further k-points of its own for the field's response): 6.0 min on 16 vCPUs (Intel Xeon).", "pydefect, finite-size charge corrections, 41 runs: 2 to 4 s each on 4 vCPUs, summing to 92 s.", "Its runs, timed or not, include those on the perfect crystal, and the semilocal search for the defect's structures."]}}